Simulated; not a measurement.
{"formula": "Sc4RuCu2", "space_group": "R-3m", "property": "orbital make-up of the electronic states", "method": {"name": "r²SCAN, with Löwdin's projections of the states", "program": "our DFT code", "known_error": "In our tests on 61 crystals, our DFT code and VASP agreed within 0.05 eV on a centre and 1 point on a share nine times in ten, but another choice of orbitals often changes a share by 10 to 60% of itself, and typically moves a centre by 0.1 eV, or by 0.3 for an early metal's d and 0.7 for a metal's p."}, "notes": ["Our DFT code projects the states on free atoms' orbitals, made orthogonal by Löwdin's method, and our own script averages over energy, so counts and shares are approximate.", "A shell's centre is the mean energy of the middle 80% of its filled states, over all its element's atoms, and its marks are the means around their 10% and 90% points. Its count includes its share of the bonds, so a formally empty shell has one too.", "Energies are from the Fermi level, and states are counted down to −12 eV, or −17 for Sc 3d. A shell may have gaps between its marks, so its centre is a mean and needn't be a level. Weight in a distant band can pull a mark far out, and the centre too.", "Densities of states are of both spins, and are converged to about 5%, except beside narrow peaks and in dips. Those at the Fermi level are averaged over about 0.1 eV, so beside a steep edge they take in its tail.", "The rest of the states lies in shells that aren't named, such as most elements' outer s, or in no orbital, as between the atoms. Most metals' empty p shells aren't projected on, so their neighbours' counts and shares take in part of that weight.", "The d shell of Sc is wide enough to take in part of the neighbours' states, so its weight in the filled states and at the Fermi level can be too high."], "structure": {"cell": {"a": 4.537, "c": 21.991}, "sites": [["Sc", "6c", 0, 0, 0.1243], ["Sc", "6c", 0, 0, 0.3768], ["Ru", "3a", 0, 0, 0], ["Cu", "6c", 0, 0, 0.2552]], "relaxed_in": "r²SCAN", "starting_structure": "a calculated one from the Alexandria database"}, "values": {"filled_shells": {"Sc 3d": {"electrons_per_atom": 1.9, "centre_eV": -1.81, "lower_mark_eV": -4.0, "upper_mark_eV": -0.3}, "Ru 4d": {"electrons_per_atom": 7.6, "centre_eV": -2.16, "lower_mark_eV": -3.7, "upper_mark_eV": -1.4}, "Cu 3d": {"electrons_per_atom": 9.6, "centre_eV": -3.62, "lower_mark_eV": -3.9, "upper_mark_eV": -3.0}}, "states_at_the_fermi_level_per_eV_per_atom": 0.71, "mean_states_per_eV_per_atom_in_ranges_from_the_fermi_level": {"−1.5 to 0 eV": 0.6, "−0.3 to 0 eV": 0.54, "0 to 0.3 eV": 0.82, "0 to 1.5 eV": 0.84}, "shares_at_the_fermi_level_percent": {"Sc 3d": 63, "Ru 4d": 6, "Cu 3d": 4, "the rest": 27}, "states_at_the_fermi_level_per_eV_per_atom_of_its_element": {"Sc 3d": 0.78, "Ru 4d": 0.32, "Cu 3d": 0.11}}, "ground_state": {"method": "r²SCAN", "program": "our DFT code", "energy_above_hull_meV_per_atom": 79, "magnetic_order": "none"}, "notes_on_the_results": {"notes": ["Within 1.5 eV of the Fermi level the density of states, per eV and atom and averaged over about 0.1 eV, is highest (1.28) at +0.55 eV. It stays above half of that from −0.08 to +1.28 eV. Within 1.5 eV of the Fermi level it is lowest (0.43) at −1.40 eV."]}, "run_times": {"this_property": ["Our DFT code, r²SCAN single point with density of states (7 atoms, 9×9×9 k-mesh, 17×17×17 k-mesh for the density of states): 17 s on 16 vCPUs (AMD EPYC)."]}}